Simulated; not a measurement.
{"reaction": "Mn(CO)4 → Mn(CO)3 + CO", "what": "Loss of CO from tetracarbonylmanganese as a neutral molecule, in the gas", "ligands": {"CO": "carbonyl"}, "about": "Each species is calculated as one uncharged molecule in vacuum, in its lowest form found, whatever its form in a real solid, liquid or vapour. Molecules are chosen to fill series, and some have never been made.", "series": ["Loss of CO from M(CO)4 as a neutral molecule, in the gas"], "method": {"program": "The DFT code, in Gaussian basis sets, with all electrons and scalar relativity (X2C).", "structures": "Shapes, conformers and spins were searched with the learned potential OrbMol-v2. The lowest few of each spin were then relaxed in PBE0-D3(BJ), which also gave the harmonic vibrations. That used x2c-TZVPPall on C and H, and the energies' basis on other atoms.", "energies": "Single points on those structures, each with a search for lower electronic states, in x2c-TZVPPall (quadruple zeta from K on) with added diffuse functions, and with no counterpoise correction. Open shells are unrestricted, and so is a singlet where that lowers it. Each species has the spin that is lowest in ωB97M-V, which is the main method. ωB97M(2) is a double hybrid. Its second-order term can fail badly for a partly filled d shell, above all in the first row.", "thermal_terms": "An ideal gas at 1 bar, of rigid rotors with PBE0-D3(BJ)'s unscaled harmonic vibrations. The entropy of modes under about 100 cm⁻¹ is damped by Grimme's formula. Only one conformer counts, so entropies and free energies of floppy molecules are rough. All the methods share these terms, and the spin–orbit shift.", "charges_and_bond_orders": "Intrinsic charges and spin populations come from the DFT code's own form of intrinsic atomic orbitals, and bond orders are Wiberg–Mayer indices in similar orbitals.", "spin_orbit_coupling": "Only degenerate radicals' first-order lowering is counted, from their PBE0 orbitals, or for a free atom from the DFT code's built-in PBE atom."}, "check_against_measurements": "On 25 measured binding enthalpies of neutral ligands (mostly CO on transition metals, and amines and ethers on group 13), ωB97M-V is off by a mean of 13 kJ/mol (12%), and misses the marks that were set beforehand. Its changes between like molecules are 52% off, and 23 of the 27 clear ones have the right sign. The other methods' mean errors are PBE0-D3(BJ) 14% (a miss), r²SCAN-D4 17% (a miss), ωB97M(2) 27% (a miss), CCSD(T) 9.9% on 18. CCSD(T)'s leaves out 2 cases with a free Cu atom or opposed spins, withheld by a rule made after this check showed that such values can be far off.", "check_of_the_search": "Of 139 random reactions that were searched again, with 2.5 times the effort and other random starts, 0 of 263 species and 2 of 32 saddles came out over 4 kJ/mol lower. The largest fall in a barrier was 41 kJ/mol (13%). The reaction enthalpies moved by a mean of 0.1 kJ/mol (0.04%). That leaves out 1 whose repeat hadn't ended.", "doubts": ["Some of these results are doubtful; see the notes after them."], "products_less_reactants": {"enthalpy_at_298_K_kJ_per_mol": {"ωB97M-V": 103.0, "PBE0-D3(BJ)": 128.5, "r²SCAN-D4": 165.5, "ωB97M(2)": 203.1}, "agreement": "The 4 values agree on its sign. They span 100 kJ/mol, or 97% of ωB97M-V's.", "its_parts_kJ_per_mol": {"ωB97M-V electronic energy": 112.4, "spin–orbit shift": 0.0, "PBE0-D3(BJ) zero-point energy": -13.7, "heating to 298 K": 4.3}, "PBE0-D3(BJ)_entropy_at_298_K_J_per_mol_K": 177, "ωB97M-V_Gibbs_energy_at_1_bar_kJ_per_mol": {"298 K": 50, "500 K": 13, "700 K": -24}, "D3(BJ)_dispersion's_part_of_PBE0's_value_kJ_per_mol": 8.2}, "the_broken_bond_in_PBE0-D3(BJ)": {"ligand": "CO", "distances_Å": {"Mn–C": 1.845}, "bond_order": 0.83, "relaxed_force_constant_N_per_m": 236, "ligand's_intrinsic_charge_e": -0.09, "ligand's_Bader_charge_e": -0.23, "electronic_energy_to_part_the_unrelaxed_fragments_kJ_per_mol": 174, "their_relaxation_afterwards_kJ_per_mol": {"the rest": -35, "the ligand": -2}}, "ceilings_on_the_rate": {"method": "A rough ceiling, as no path was searched: the equilibrium constant, times the rate at which the two products would rejoin if every collision of hard spheres 5 Å across did so, and at most kT/h. A barrier to rejoining, a change of spin or the need to line up makes the real rate lower, perhaps by powers of ten. It's the forward rate alone, in the high-pressure limit, so a small molecule at a reactor's pressure can be far slower, and a surface far faster. The rates aren't checked against measurements, and an error of 10 kJ/mol changes one 8-fold at 300 °C. The methods share their entropies, whose error can be tenfold too, and isn't in the spread.", "200 °C": {"log10_of_the_rate_per_s": {"ωB97M-V": 7.9, "PBE0-D3(BJ)": 5.1, "r²SCAN-D4": 1.0, "ωB97M(2)": -3.1}, "spread_across_methods_in_powers_of_ten": 11.1, "in_ωB97M-V": {"set_by": "the products' parting", "ΔH_kJ_per_mol": 103, "log10_of_the_prefactor_of_exp(−ΔH/RT)_per_s": 19.3}}, "300 °C": {"log10_of_the_rate_per_s": {"ωB97M-V": 9.9, "PBE0-D3(BJ)": 7.6, "r²SCAN-D4": 4.2, "ωB97M(2)": 0.8}, "spread_across_methods_in_powers_of_ten": 9.1, "in_ωB97M-V": {"set_by": "the products' parting", "ΔH_kJ_per_mol": 102, "log10_of_the_prefactor_of_exp(−ΔH/RT)_per_s": 19.2}}, "400 °C": {"log10_of_the_rate_per_s": {"ωB97M-V": 11.3, "PBE0-D3(BJ)": 9.3, "r²SCAN-D4": 6.4, "ωB97M(2)": 3.5}, "spread_across_methods_in_powers_of_ten": 7.8, "in_ωB97M-V": {"set_by": "the products' parting", "ΔH_kJ_per_mol": 101, "log10_of_the_prefactor_of_exp(−ΔH/RT)_per_s": 19.2}}}, "species": [{"species": "Mn(CO)4", "name": "tetracarbonylmanganese", "formula": "C4MnO4", "spin": "doublet", "⟨S²⟩_in_ωB97M-V": 0.779, "spins_tried": ["doublet", "quartet"], "electronic_energies_of_other_low_spins_over_this_one_kJ_per_mol": {"quartet": {"ωB97M-V": 8.3, "PBE0-D3(BJ)": 27.7, "r²SCAN-D4": 30.8, "ωB97M(2)": 47.0}}, "starts_relaxed": {"by the learned potential": 34, "by DFT, until clearly higher": 3}, "in_PBE0-D3(BJ)": {"bonds_to_the_centre": [{"ligand": "CO", "count": 4, "distances_Å": {"Mn–C": 1.845}, "bond_order": 0.83, "relaxed_force_constant_N_per_m": 236, "ligand's_intrinsic_charge_e": -0.09}], "angles_degrees": {"C–Mn–C": [90, 179]}, "centre's_charge_e": {"intrinsic": 0.38, "Bader": 0.91}, "centre's_intrinsic_spin_population": 1.33, "dipole_moment_D": 0.0, "highest_filled_level_eV": -6.33, "orbital_gap_eV": 3.03, "zero_point_energy_kJ_per_mol": 87.3, "entropy_at_298_K_J_per_mol_K": 402, "strongest_harmonic_infrared_bands_[cm⁻¹,km/mol]": [[471, 171], [604, 5], [660, 183], [2062, 5136], [2107, 1]], "atoms_Å": "Mn 0.000 0.000 0.000; C 0.782 -1.261 -1.097; O 1.270 -2.039 -1.770; C -0.754 1.259 1.118; O -1.215 2.036 1.813; C 0.809 1.346 -0.969; O 1.302 2.177 -1.573; C -0.839 -1.344 0.946; O -1.363 -2.173 1.526"}}, {"species": "Mn(CO)3", "name": "tricarbonylmanganese", "formula": "C3MnO3", "spin": "quartet", "⟨S²⟩_in_ωB97M-V": 3.867, "spins_tried": ["doublet", "quartet"], "electronic_energies_of_other_low_spins_over_this_one_kJ_per_mol": {"broken-symmetry doublet (a mixture of spins, with ⟨S²⟩ = 0.92 in ωB97M-V)": {"ωB97M-V": 45.2, "PBE0-D3(BJ)": 45.8, "r²SCAN-D4": 23.3, "ωB97M(2)": -27.4}}, "starts_relaxed": {"by the learned potential": 34, "by DFT, until clearly higher": 12}, "in_PBE0-D3(BJ)": {"bonds_to_the_centre": [{"ligand": "CO", "count": 2, "distances_Å": {"Mn–C": 1.87}, "bond_order": 0.86, "relaxed_force_constant_N_per_m": 220, "ligand's_intrinsic_charge_e": -0.21}, {"ligand": "CO", "count": 1, "distances_Å": {"Mn–C": 1.954}, "bond_order": 0.62, "relaxed_force_constant_N_per_m": 152, "ligand's_intrinsic_charge_e": -0.16}], "angles_degrees": {"C–Mn–C": [100, 160]}, "centre's_charge_e": {"intrinsic": 0.58, "Bader": 0.88}, "centre's_intrinsic_spin_population": 3.19, "dipole_moment_D": 0.02, "highest_filled_level_eV": -5.63, "orbital_gap_eV": 2.85, "zero_point_energy_kJ_per_mol": 60.2, "entropy_at_298_K_J_per_mol_K": 382, "strongest_harmonic_infrared_bands_[cm⁻¹,km/mol]": [[491, 151], [540, 59], [2026, 3155], [2081, 872], [2162, 100]], "atoms_Å": "Mn 0.000 0.000 0.000; C -0.076 0.670 -1.744; O -0.079 1.049 -2.822; C 1.619 -1.087 -0.135; O 2.560 -1.718 -0.213; C -0.457 -0.312 1.786; O -0.695 -0.529 2.883"}}, {"species": "CO", "name": "carbon monoxide", "formula": "CO", "smiles": "[C-]#[O+]", "spin": "singlet"}], "notes_on_the_results": {"doubts": ["Without the double hybrid the functionals' values of the reaction energy still span 63 kJ/mol, and no CCSD(T) decides between them.", "The reaction energy by ωB97M(2) lies 38 kJ/mol outside the range of ωB97M-V, PBE0-D3(BJ) and r²SCAN-D4. Either side may be wrong, as where one determinant describes a species badly.", "In ωB97M-V the quartet of Mn(CO)4 is only 8 kJ/mol higher, which is too little to be sure of its spin.", "The methods disagree on the spin of Mn(CO)3: the broken-symmetry doublet (a mixture of spins, with ⟨S²⟩ = 0.92 in ωB97M-V) is lower in ωB97M(2). Every value is for the quartet."]}, "run_times": ["search over shapes, conformers and spins, with the learned potential OrbMol-v2, 3 runs (2 to 9 atoms): 11 to 81 s each on 4 vCPUs (AMD EPYC, Intel Xeon).", "PBE0-D3(BJ) relaxations and vibrations, in the DFT code, 3 runs (2 to 9 atoms): 6 to 2,728 s each on 4 vCPUs (AMD EPYC).", "single points in four functionals, with PBE0's charges and bond orders, in the DFT code, 5 runs (2 to 9 atoms): 9 to 488 s each on 4 vCPUs (AMD EPYC).", "CCSD(T) in a triple-zeta basis, and MP2 in a quadruple-zeta one, in the DFT code, in which at least one calculation stopped for want of memory, 2 runs (9 atoms): 582 to 860 s each on 16 vCPUs (AMD EPYC).", "CCSD(T) in a triple-zeta basis, and MP2 in a quadruple-zeta one, in the DFT code, 2 runs (9 atoms): 8,543 to 11,641 s each on 32 vCPUs (AMD EPYC, Intel Xeon).", "CCSD(T) in a triple-zeta basis, and MP2 in a quadruple-zeta one, in the DFT code (7 atoms): 2,367 s on 8 vCPUs (AMD EPYC).", "CCSD(T) in a triple-zeta basis, and MP2 in a quadruple-zeta one, in the DFT code (2 atoms): 3 s on 4 vCPUs (AMD EPYC).", "PBE0-D3(BJ) single points of the two unrelaxed fragments, in the DFT code (7 atoms): 19 s on 4 vCPUs (AMD EPYC)."]}